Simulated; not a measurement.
{"formula": "Ba8Zn2In3", "space_group": "P2/m", "property": "magnetic moments under pressure", "method": {"name": "r²SCAN, from cells of slightly less and more volume with the shape and atoms relaxed, at 0 K", "program": "dft", "known_error": "In our tests of r²SCAN on three strongly magnetic metals, the net moment's fall with pressure was within 12% of the measured one in two of them, but three times too small in YFe₂, and in 29 crystals whose d ln m/d ln V was 1 or more, another meta-GGA found no magnetic order in half, and typically differed by a factor of two in the rest."}, "caution": "Some of these results are doubtful; see the notes after them.", "values": {"log_moment_slope_with_log_volume": 1.32, "hydrostatic_bulk_modulus_GPa": 15.8}, "structure": {"cell": {"a": 9.408, "b": 6.05, "c": 10.378, "beta": 114.44}, "sites": [["Ba", "2m", 0.259, 0, 0.8429], ["Ba", "2m", 0.3635, 0, 0.2828], ["Ba", "2n", 0.0609, 0.5, 0.1973], ["Ba", "2n", 0.2893, 0.5, 0.6135], ["Zn", "2m", 0.1094, 0, 0.4613], ["In", "1a", 0, 0, 0], ["In", "2n", 0.3736, 0.5, 0.0538]], "relaxed_in": "r²SCAN", "starting_structure": "a calculated one from the Alexandria database"}, "ground_state": {"method": "r²SCAN", "program": "dft", "energy_above_hull_meV_per_atom": 83, "magnetic_order": "antiferromagnetic"}, "notes_on_the_results": {"notes": ["With 2% less and more volume (steps of 0.02 in ln V), and the shape and atoms relaxed, in the same magnetic order, the pressure changes by +0.33 and −0.31 GPa, which is a bulk modulus of 15.8 GPa. Each 1% of volume changes a by 0.36%, b by 0.33% and c by 0.32%, and the angles too.", "The integral of the spin density's size, which is 0.10 μB per atom, changes by −2.63% when squeezed and by +2.65% when stretched, so d ln m/d ln V is 1.32.", "Its elastic constants didn't settle whether the structure is mechanically stable, and these results are for it with its symmetry kept.", "The remaining notes are on the crystal's structure and ground state.", "The crystal's relaxation began in space group Cmmm with 13 atoms in the primitive cell, and didn't keep that symmetry.", "DFT often gives a metal weak moments that the real one lacks, so this one's may not be real.", "Against the structure on which the magnetic orders were first compared, the lowest one's relaxation strains the crystal by up to 2.2% and shifts atoms by up to 1.14 Å."]}, "run_times": {"this_property": ["r²SCAN relaxation in a fixed cell, 9 runs (26 atoms, 80 k-points, spin-polarised): from 2.0 min (2 steps) to 19 min (4 steps) on 16 vCPUs, summing to 72 min."]}}